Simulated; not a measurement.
{"step": "cyclo[C(CH2CH3)CH2CH2CHCH]* → EtCpH* + H*", "abbreviations": {"EtCpH": "1-ethylcyclopentadiene, C7H10"}, "face": "Rh(111)", "about": "Part of a network of reactions for the thermal atomic layer deposition of Rh on itself. The slab was cut from the crystal at rev-vdW-DF2's lattice (a = 3.811 Å), and is 6.6 Å thick, with its lowest 50% of atoms held. In rev-vdW-DF2's tests of this slab with Cl, CO and an adatom, a finer k-mesh than the energies' moved an energy of adsorption by up to 0.01 eV (0.6%), a wider cell (where the site was the same) by 0.04 eV (2.1%), and more held layers by 0.06 eV (3.0%), where the percentages are of those energies' mean size. The clean slab has no moment in rev-vdW-DF2, but r²SCAN+rVV10 has a magnetic state that is 3 meV an atom lower, which isn't used.", "method": "Plane-wave PAW DFT in our DFT code. rev-vdW-DF2 made the structures and vibrations, from starts that learned potentials proposed, and r²SCAN+rVV10, optB88-vdW and RPBE are single points on those structures. optB88-vdW is close kin to rev-vdW-DF2, so their agreement shows little, and RPBE has no dispersion, so it binds large fragments too weakly. A star marks what is adsorbed. Each fragment is alone in its cell on a clean face, where a film that grows is crowded and rough. Energies are electronic, with no zero-point energy unless they say so. The slab is Rh64, with its lowest 32 atoms held, in a cell of 1.01 nm² by 25 Å, with a dipole correction. Its k-mesh is 2×2 shifted for structures and 3×3 shifted for energies, which are extrapolated from a Gaussian smearing of 0.2 eV. Each energy had a search for lower electronic states. rev-vdW-DF2's also tested for a magnet, and the other methods have spin only where it found one. Wavenumbers are with the slab held still, so by the reduced mass the stretch of a bond to one of its atoms is too low, by up to about half where that atom is much the lighter. Reactants and products are each at their lowest found, and apart, from runs that aren't among those timed here. Atoms count as bonded within 1.22 times the sum of their covalent radii plus 0.1 Å, and hollows of different stacking aren't told apart.", "search": "The learned potential PET-MAD began 18 scans and 40 guesses with the bonds half made, and refined the lowest, which it also tried at 24 other places. Another learned potential climbed from 32 copies of the lowest tops. DFT tried 4 of the lowest paths, and a lower one may exist. Moves between sites and conformers are taken to be faster than the step. One calculator jumped between all these structures, which is the likely cause of any warning on its trajectory's energy.", "known_errors": ["Against 15 barriers of small molecules on Ru, Rh, Ir and NiAl, derived from measurements (three are those of functionals that match molecular beams, one of them RPBE), the mean absolute error was 0.41 eV (46% of the mean size) in rev-vdW-DF2, 0.50 (55%) in r²SCAN+rVV10, 0.35 (39%) in optB88-vdW and 0.16 (18%) in RPBE. On average rev-vdW-DF2 put the 7 from the gas 0.56 eV (77%) too low, the 5 splittings on the surface 0.29 eV (31%) too low and the 3 recombinations 0.28 eV (22%) too high. In rev-vdW-DF2, 29 differences between them of over 0.2 eV (0.87 on average) were 58% off, and 86% had the right sign. So rev-vdW-DF2 missed our pass mark (0.2 eV and 25%, with differences under 50% off and 85% right in sign). RPBE met it. Trends between faces are barely tested. No measured case had a halogen, a precursor or a large ligand, or was on Mo or a silicide.", "A random 162 steps were searched again on PET-MAD alone, about three times as hard and from another seed. In rev-vdW-DF2 its top was over 0.1 eV lower (about 14% of a typical barrier) in 24, and that much higher in 11. Only 10 of the lower ones were converged saddles that lead to the products, and those were at most 0.5 eV lower.", "As a test of the program alone, VASP made r²SCAN+rVV10 single points on the same structures for 1099 steps of smaller fragments without spin. Its barriers differed from our DFT code's by a mean 0.004 eV (0.6% of their mean size), and by at most 0.03."], "outcome": "The top is a saddle that was converged on DFT's forces, with a negative curvature along its mode. DFT relaxations from its two sides gave the structures before and after it. Those could stop at 0.05 eV/Å, so either may be a shelf and no true minimum.", "top_above_the_reactants_eV": {"rev-vdW-DF2": 0.34, "r²SCAN+rVV10": 0.36, "optB88-vdW": 0.41, "RPBE": 0.43, "range": "0.09 eV, 23% of their mean size (0.07 eV without RPBE)"}, "reaction_energy_eV": {"rev-vdW-DF2": -0.4, "r²SCAN+rVV10": -0.45, "optB88-vdW": -0.34, "RPBE": -0.27, "range": "0.18 eV, 49% of their mean size (0.11 eV without RPBE)", "signs": "agree"}, "rates": {"about": "By transition-state theory, at kT/h over the highest in free energy of the top and the two sides, with no tunnelling, diffusion or count of equivalent paths. Where two fragments meet, a constant is per site, and is to be multiplied by both coverages. The adsorbate's atoms vibrate harmonically on a rigid slab, with imaginary modes and those under 50 cm⁻¹ raised to that, which understates the entropy of what is loosely bound.", "°C": [200, 300, 400], "forward": {"rev-vdW-DF2_zero_point_change_to_the_top_eV": -0.11, "rev-vdW-DF2_prefactor_over_the_top_at_300_°C_per_s": "3.1e+12", "log10_rate_constant_per_s": {"rev-vdW-DF2": [10.0, 10.5, 10.8], "r²SCAN+rVV10": [9.8, 10.3, 10.7], "optB88-vdW": [9.3, 9.9, 10.3], "RPBE": [9.1, 9.8, 10.2], "range": [0.9, 0.7, 0.6], "range_without_RPBE": [0.7, 0.6, 0.5]}}, "backward": {"rev-vdW-DF2_zero_point_change_to_the_top_eV": 0.01, "rev-vdW-DF2_prefactor_over_the_top_at_300_°C_per_s": "8.6e+12", "log10_rate_constant_per_s": {"rev-vdW-DF2": [4.9, 6.3, 7.3], "r²SCAN+rVV10": [4.1, 5.7, 6.8], "optB88-vdW": [4.8, 6.3, 7.3], "RPBE": [5.4, 6.8, 7.7], "range": [1.3, 1.1, 0.9], "range_without_RPBE": [0.8, 0.6, 0.5]}}}, "in_rev-vdW-DF2": {"apart": {"cyclo[C(CH2CH3)CH2CH2CHCH]*": "C to 1 Rh (×2); C to 2 Rh", "EtCpH*": "C to 1 Rh (×4)", "H*": "H to 3 Rh"}, "along_the_path": {"before": {"eV_against_the_top_on_the_structures_mesh": -0.01, "parting_C13–H15_Å": 1.24, "bonded": "C to 1 Rh (×4); H to 1 Rh"}, "top": {"eV_against_the_top_on_the_structures_mesh": 0.0, "parting_C13–H15_Å": 1.35, "bonded": "C to 1 Rh (×4); H to 1 Rh"}, "after": {"eV_against_the_top_on_the_structures_mesh": -0.44, "parting_C13–H15_Å": 2.26, "bonded": "C to 1 Rh (×4); H to 3 Rh"}}, "at_the_top": {"bonds_to_the_slab_Å": {"C8–Rh(s)": [2.16], "C9–Rh(s)": [2.11], "C11–Rh(s)": [2.17], "C13–Rh(s)": [2.28], "H15–Rh(s)": [1.76]}, "own_bonds_Å": {"C1–C5": 1.52, "C5–C8": 1.52, "C8–C9": 1.5, "C9–C11": 1.47, "C11–C13": 1.47, "C13–H15": 1.35, "C8–C16": 1.54, "C13–C16": 1.53}, "bader_charge_e": -0.1, "bader_charges_e": {"C1": 0.02, "C5": 0.05, "C8": -0.07, "C9": -0.1, "C11": -0.1, "C13": -0.08, "C16": 0.04}, "work_function_eV": {"clean": 5.43, "with_it": 4.29}, "d_band_centre_of_the_bonded_atoms_when_clean_eV": -1.77, "largest_move_of_a_slab_atom_Å": 0.2, "wavenumbers_cm-1": "414i 67 98 121 130 157 207 240 261 339 383 428 506 563 615 656 731 738 765 823 894 906 933 946 958 1010 1021 1041 1090 1101 1129 1143 1213 1226 1240 1285 1293 1308 1349 1386 1399 1408 1428 1489 2790 2802 2848 2858 2962 2966 2968 3010 3024 3033", "structure_Å": "C1 0.00 0.00 3.21; H2 0.84 0.42 3.78; H3 0.41 -0.39 2.25; H4 -0.40 -0.87 3.75; C5 -1.07 1.06 2.96; H6 -0.62 1.92 2.41; H7 -1.40 1.47 3.93; C8 -2.32 0.60 2.22; C9 -3.35 1.68 2.06; H10 -3.20 2.64 2.57; C11 -4.67 1.05 2.10; H12 -5.56 1.61 2.39; C13 -4.52 -0.38 2.42; H14 -5.33 -0.84 3.00; H15 -4.62 -1.26 1.39; C16 -3.08 -0.56 2.88; H17 -3.06 -0.42 3.98; H18 -2.67 -1.56 2.67; Rh(s) -2.01 0.04 0.16; Rh(s) -3.37 2.36 0.06; Rh(s) -4.80 0.02 0.19"}}, "run_times": ["a search for a fragment's poses with the learned potential PET-MAD (82 atoms): 661 s on 16 vCPUs (Intel Xeon).", "a search for a step's saddles with the learned potential PET-MAD (82 atoms): 1,022 s on 16 vCPUs (AMD EPYC).", "rev-vdW-DF2 search for a saddle and its ends in our DFT code, with the learned potential PET-MAD choosing the steps, 2 runs (82 atoms): 315 to 655 s each on 16 vCPUs (AMD EPYC).", "rev-vdW-DF2 relaxation of a slab in our DFT code (64 atoms): 27 s on 16 vCPUs (AMD EPYC).", "rev-vdW-DF2 single point on a slab in our DFT code, with a search for lower electronic states, 3 runs (64 to 82 atoms): 18 to 342 s each on 16 vCPUs (AMD EPYC).", "r²SCAN+rVV10 single point on a slab in our DFT code, with a search for lower electronic states, 2 runs (64 to 82 atoms): 101 to 248 s each on 16 vCPUs (AMD EPYC).", "optB88-vdW single point on a slab in our DFT code, with a search for lower electronic states, 2 runs (64 to 82 atoms): 40 to 67 s each on 16 vCPUs (AMD EPYC).", "RPBE single point on a slab in our DFT code, with a search for lower electronic states, 2 runs (64 to 82 atoms): 29 to 59 s each on 16 vCPUs (AMD EPYC).", "searches for saddles and their ends with a learned potential, and not DFT (82 atoms): 5 s on one shared H100.", "rev-vdW-DF2 force constants of an adsorbate by finite differences in our DFT code, 3 runs (82 atoms): 512 to 1,146 s each on 16 vCPUs (AMD EPYC, Intel Xeon)."]}